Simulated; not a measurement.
{"series": "W on Ga's site in GaP, at each charge, as a scatterer of heat", "what_changes": "the charge", "about": "These values are gathered from the members' own records, and the series may have further members that aren't given here. A pair of members is compared in the methods that have both. The methods disagree on it if two put it in opposite orders, each by more than any stated margin, and it's otherwise too close to tell if one is within that margin. Signs are counted likewise. A percentage is null where the mean size is within the margin. Agreement between methods doesn't show that they're right.", "quantities": [{"quantity": "the thermal resistivity that 1e20 defects per cm³ add at 300 K, in m K/kW", "methods_and_checks": ["Each value is from VASP's force constants in that method, our T-matrix for one defect, and phono3py's Boltzmann equation, with our own sum over the three lowest branches. HSE06 and PBEsol take part of their force constants from r²SCAN, so the three aren't independent. Scattering by free carriers is left out, and for dopants that give them the measured added resistivity is typically four times r²SCAN's. For other impurities r²SCAN's is typically off by a factor of 1.6, either way. Both missed our pass mark of 1.5. Defects nearly always lower the conductivity, so the tally of signs says little here."], "members": [{"member": "a charge of +1", "r²SCAN": 17.6, "HSE06": 17.3, "PBEsol": 17.9}, {"member": "a charge of −1", "r²SCAN": 14.5, "HSE06": 13.9, "PBEsol": 15.5}], "agreement": {"all methods": {"on_each_member's_sign": {"agree": 2, "disagree": 0}, "on_each_pair's_order": {"agree": 1, "disagree": 0}}, "HSE06 against r²SCAN": {"on_each_member's_sign": {"agree": 2, "disagree": 0}, "on_each_pair's_order": {"agree": 1, "disagree": 0}, "mean_difference": -0.45, "mean_absolute_difference_as_percent_of_the_mean_size": 2.8, "mean_absolute_difference_in_changes_between_members_as_percent_of_their_mean_size": 9.7}, "PBEsol against r²SCAN": {"on_each_member's_sign": {"agree": 2, "disagree": 0}, "on_each_pair's_order": {"agree": 1, "disagree": 0}, "mean_difference": 0.65, "mean_absolute_difference_as_percent_of_the_mean_size": 4.0, "mean_absolute_difference_in_changes_between_members_as_percent_of_their_mean_size": 22.6}}}, {"quantity": "the fall in the conductivity, as a mean over directions, at 300 K with 1e20 defects per cm³, in per cent", "methods_and_checks": ["Each value is from VASP's force constants in that method, our T-matrix for one defect, and phono3py's Boltzmann equation, with our own sum over the three lowest branches. HSE06 and PBEsol take part of their force constants from r²SCAN, so the three aren't independent. Scattering by free carriers is left out, and for dopants that give them the measured added resistivity is typically four times r²SCAN's. For other impurities r²SCAN's is typically off by a factor of 1.6, either way. Both missed our pass mark of 1.5. Defects nearly always lower the conductivity, so the tally of signs says little here."], "members": [{"member": "a charge of +1", "r²SCAN": 64.4, "HSE06": 66.1, "PBEsol": 63.8}, {"member": "a charge of −1", "r²SCAN": 59.9, "HSE06": 61.1, "PBEsol": 60.3}], "agreement": {"margin": 1.0, "all methods": {"on_each_member's_sign": {"agree": 2, "disagree": 0}, "on_each_pair's_order": {"agree": 1, "disagree": 0}}, "HSE06 against r²SCAN": {"on_each_member's_sign": {"agree": 2, "disagree": 0}, "on_each_pair's_order": {"agree": 1, "disagree": 0}, "mean_difference": 1.45, "mean_absolute_difference_as_percent_of_the_mean_size": 2.3, "mean_absolute_difference_in_changes_between_members_as_percent_of_their_mean_size": 11.1}, "PBEsol against r²SCAN": {"on_each_member's_sign": {"agree": 2, "disagree": 0}, "on_each_pair's_order": {"agree": 1, "disagree": 0}, "mean_difference": -0.1, "mean_absolute_difference_as_percent_of_the_mean_size": 0.8, "mean_absolute_difference_in_changes_between_members_as_percent_of_their_mean_size": 22.2}}}, {"quantity": "the guest's mean stiffness against being moved alone, as a change in per cent from that of the atom that it replaces", "methods_and_checks": ["Each value is from VASP's force constants in that method, our T-matrix for one defect, and phono3py's Boltzmann equation, with our own sum over the three lowest branches. HSE06 and PBEsol take part of their force constants from r²SCAN, so the three aren't independent. Scattering by free carriers is left out, and for dopants that give them the measured added resistivity is typically four times r²SCAN's. For other impurities r²SCAN's is typically off by a factor of 1.6, either way. Both missed our pass mark of 1.5."], "members": [{"member": "a charge of +1", "r²SCAN": 79.0, "HSE06": 74.0, "PBEsol": 90.0}, {"member": "a charge of −1", "r²SCAN": 110.0, "HSE06": 105.0, "PBEsol": 120.0}], "agreement": {"margin": 2.0, "all methods": {"on_each_member's_sign": {"agree": 2, "disagree": 0}, "on_each_pair's_order": {"agree": 1, "disagree": 0}}, "HSE06 against r²SCAN": {"on_each_member's_sign": {"agree": 2, "disagree": 0}, "on_each_pair's_order": {"agree": 1, "disagree": 0}, "mean_difference": -5.0, "mean_absolute_difference_as_percent_of_the_mean_size": 5.3, "mean_absolute_difference_in_changes_between_members_as_percent_of_their_mean_size": 0.0}, "PBEsol against r²SCAN": {"on_each_member's_sign": {"agree": 2, "disagree": 0}, "on_each_pair's_order": {"agree": 1, "disagree": 0}, "mean_difference": 10.5, "mean_absolute_difference_as_percent_of_the_mean_size": 11.1, "mean_absolute_difference_in_changes_between_members_as_percent_of_their_mean_size": 3.2}}}]}